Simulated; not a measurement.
{"formula": "TiCo2Sn2", "space_group": "Pmmn", "property": "plasma frequency and Fermi velocity", "method": {"name": "r²SCAN", "program": "The DFT code and BoltzTraP2 26.3.1", "known_error": "In our tests on 28 metals, its plasma frequencies missed the measured ones by 13% in the median and were mostly too high, most of all in the magnets Fe and FeSn, at 1.7 and 2.6 times the measured."}, "notes": ["BoltzTraP2 interpolated the bands from 544 irreducible k-points. The sums over the Fermi surface are at 300 K, without spin–orbit coupling. The plasma frequency is Drude's, unscreened. All electrons are taken to have one mean free path λ, which isn't calculated. Correlations that make electrons heavier are left out.", "These are the figures of the magnetic order that is given, and can change much with that order.", "The remaining notes are on the crystal's structure and ground state.", "r²SCAN puts the magnetic metals Cr, Fe and Co too low in energy beside many of their compounds, so one that has been made can seem unstable, most of all where that element is among its competing phases. r²SCAN puts grey tin, the reference for Sn, about 0.1 eV per atom too far below white tin, the metal (against the real difference in Mehl et al., arXiv:2010.07168). So a metal's formation energy can be about 0.1 eV too high for each Sn atom, as our fit to measured intermetallics also finds, with a wide scatter. That changes its energy above the hull only where elemental Sn is a competing phase.", "r²SCAN can give a metal moments that are too large, or that the real one lacks, and can choose the wrong order."], "caution": "The crystal's structure or ground state is in some doubt; see the notes after the results.", "values": {"plasma_frequency_eV": 3.0, "rms_fermi_velocity_1e5_m_per_s": 4.36, "resistivity_times_mean_free_path_1e-16_ohm_m2": 26.0, "lowest_plasma_frequency_eV": 1.18, "highest_plasma_frequency_eV": 3.87, "resistivity_times_mean_free_path_along_best_axis_1e-16_ohm_m2": 16.0, "resistivity_times_mean_free_path_along_worst_axis_1e-16_ohm_m2": 123, "spin_polarisation_of_current_percent": 7}, "structure": {"origin_choice": 2, "cell": {"a": 4.249, "b": 4.263, "c": 9.064}, "sites": [["Ti", "2a", 0.25, 0.25, 0.166], ["Co", "2b", 0.25, 0.75, 0.6781], ["Co", "2b", 0.25, 0.75, 0.9991], ["Sn", "2a", 0.25, 0.25, 0.4885], ["Sn", "2a", 0.25, 0.25, 0.8298]], "relaxed_in": "r²SCAN", "starting_structure": "a calculated one from the Alexandria database"}, "ground_state": {"method": "r²SCAN", "program": "dft", "energy_above_hull_meV_per_atom": 90, "magnetic_order": "ferromagnetic", "kind_of_order_is_decided_in_this_method": false}, "notes_on_the_results": {"notes": ["The plasma frequency is 3.87 eV along b, 3.27 along a and 1.18 along c, with a root mean square of 3.00.", "The resistivity times λ is 16.0 × 10⁻¹⁶ Ω m² along b, 22.3 along a and 123 along c, with a harmonic mean of 26.0.", "The mean plasma frequency is 2.19 eV for the majority spin and 2.05 eV for the minority spin, which add in squares. In these sums the two spins have 0.19 and 0.11 states per eV and atom, with root-mean-square velocities of 3.98 and 4.97 × 10⁵ m/s. With one relaxation time, the current's spin polarisation is 7%, in favour of the majority spin.", "The remaining notes are on the crystal's structure and ground state.", "The magnetic order is undecided, since the lowest states are too close to rank with confidence."]}, "run_times": {"this_property": ["r²SCAN single point with band energies, 5 runs (10 atoms, 512 k-points, spin-polarised): from 17 s (bands at 92 k-points) to 54 s (bands at 320 k-points) on 16 vCPUs (AMD EPYC), summing to 3.0 min.", "BoltzTraP2, band interpolation and Boltzmann transport, 3 runs (10 atoms, 10 bands): from 5 s (92 irreducible k-points) to 7 s (544 irreducible k-points) on 4 vCPUs (AMD EPYC), summing to 17 s.", "Together these used 49 vCPU-minutes."]}}